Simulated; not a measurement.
{"formula": "Ni4Rh3Ir4", "space_group": "Immm", "property": "electric field gradients and quadrupole couplings", "method": {"name": "r²SCAN", "program": "our DFT code", "known_error": "These runs use our DFT code's usual PAW data, as the ground state did."}, "notes": ["The gradients are for atoms at rest. Vzz is the tensor's principal value of largest size. A coupling is the size of eQVzz/h, for the isotope's tabulated quadrupole moment Q (Stone, IAEA, INDC(NDS)-0833, 2021). A site's number counts its element's sites in the structure's order.", "Spin–orbit coupling is left out, which can move the gradients at and beside Ir. In our tests it moved some heavy elements' by next to nothing, and Bi's in Bi₂Se₃ by over half.", "The gradients are those of the magnetic state, whose order, uneven filling of the orbitals or slight distortion can give a site a gradient or an asymmetry that the structure's symmetry forbids. Where it makes a site's atoms differ, the largest is given. An NQR line leaves out the hyperfine field of that order, which would split it."], "caution": "The crystal's structure or ground state is in some doubt; see the notes after the results.", "values": {"sites": {"Ni1": {"Vzz_1e21_V_per_m2": -2.16, "asymmetry": 0.59, "isotope": "61Ni", "quadrupole_coupling_size_MHz": 8.47, "highest_NQR_line_MHz": 4.48}, "Ni2": {"Vzz_1e21_V_per_m2": -1.81, "asymmetry": 0.43, "isotope": "61Ni", "quadrupole_coupling_size_MHz": 7.11, "highest_NQR_line_MHz": 3.66}, "Rh1": {"Vzz_1e21_V_per_m2": -1.71, "asymmetry": 0.48}, "Rh2": {"Vzz_1e21_V_per_m2": 1.45, "asymmetry": 0.57}, "Ir1": {"Vzz_1e21_V_per_m2": -4.61, "asymmetry": 0.63, "Vzz_axis": "along a (towards a neighbouring Ir)", "isotope": "191Ir", "quadrupole_coupling_size_MHz": 91.0, "highest_NQR_line_MHz": 48.4}, "Ir2": {"Vzz_1e21_V_per_m2": -6.15, "asymmetry": 0.07, "Vzz_axis": "along a (towards a neighbouring Ir)", "isotope": "191Ir", "quadrupole_coupling_size_MHz": 121, "highest_NQR_line_MHz": 60.7}}}, "structure": {"cell": {"a": 2.682, "b": 3.655, "c": 28.789}, "sites": [["Ni", "4i", 0, 0, 0.1824], ["Ni", "4i", 0, 0, 0.4546], ["Rh", "2a", 0, 0, 0], ["Rh", "4i", 0, 0, 0.3637], ["Ir", "4i", 0, 0, 0.0894], ["Ir", "4i", 0, 0, 0.2734]], "relaxed_in": "r²SCAN", "starting_structure": "a calculated one from the Alexandria database"}, "ground_state": {"method": "r²SCAN", "program": "our DFT code", "energy_above_hull_meV_per_atom": 35, "magnetic_order": "antiferromagnetic", "kind_of_order_is_decided_in_this_method": false}, "notes_on_the_results": {"notes": ["By Löwdin's projections in our DFT code, Ir1's d orbitals hold 7.88 electrons, and dxy + dx²−y² − (dxz + dyz)/2 − dz² is +0.04, with z along the axis of Vzz; Ir2's d orbitals hold 7.88 electrons, and dxy + dx²−y² − (dxz + dyz)/2 − dz² is 0.00, with z along the axis of Vzz. These counts move charge from anions to cations, so they compare only between sites with like neighbours, and to about 0.03 electron. A positive imbalance makes Vzz more positive, but uneven p orbitals, which aren't counted, often outweigh it.", "The gradient at Ir1 and Ir2 is less sure than the known error says.", "The gradient at Ni1 and Ni2 is less sure than the known error says. In our repeats of gradients over 0.3 × 10²¹ V/m² that passed our other checks, our DFT code's and VASP's sizes differed by over a quarter at 17 of 48 sites of Ni, against 4% of the sites of most other elements.", "At Ni1, Ni2, Rh1 and Rh2, a coarser mesh of k-points may change the gradient by up to a quarter, or by 0.04 × 10²¹ V/m² where it is small.", "The remaining notes are on the crystal's structure and ground state.", "The magnetic order is undecided, since the lowest states are too close to rank with confidence. DFT often gives a metal weak moments that the real one lacks, so this one's may not be real."]}, "run_times": {"this_property": ["Our DFT code, r²SCAN single point with electric field gradients (22 atoms, 720 k-points, spin-polarised): 6.0 min on 16 vCPUs (Intel Xeon).", "Our DFT code, r²SCAN single point with electric field gradients on a coarser k-mesh as a check (22 atoms, 308 k-points, spin-polarised): 2.5 min on 16 vCPUs (Intel Xeon).", "Our DFT code, r²SCAN single point (22 atoms, 324 k-points, spin-polarised): 5.3 min on 16 vCPUs (AMD EPYC).", "Together these used 3.7 vCPU-hours."]}}